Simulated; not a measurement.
{"property": "formation energy and charge levels of a defect in a 2D semiconductor or insulator", "host": "monolayer WSe₂ (2H) under 2% biaxial compression", "formula": "WSe2", "defect": "Te on a site of Se", "symbol": "Te_Se", "series": ["Atoms on a site of Se, in monolayer WSe₂ under 2% biaxial compression, with what is put in changing", "Te_Se in monolayer WSe₂, with the biaxial strain changing"], "method": "Plane-wave PAW DFT in our DFT code, on a free-standing monolayer that repeats only in its plane, with no symmetry and no vibrations. r²SCAN+rVV10 made 59 rough relaxations in a cell of 48 sites at one k-point, from different sites, remade bonds, random moves and net spins, and from the lowest neutral shapes among 120 relaxations in a learned potential. The search had no starts from the learned potential PET-MAD. In 3,051 other cases its starts gave a neutral form over 0.1 eV (4% of a typical gap) below the other first starts' in 1.0%, and such a form of another defect in 2.4%. That test covered only neutral states. r²SCAN+rVV10 relaxed the lowest few at each charge in the main cell of 108 sites at Γ, and HSE06, which has no dispersion here, relaxed the lowest few of those, and each charge's shape at the next. r²SCAN+rVV10 also tried HSE06's lowest. rev-vdW-DF2 relaxed only r²SCAN+rVV10's lowest, or failing that HSE06's. Each of these three functionals has its own lattice, which is strained and held. Forces were brought under 0.025 eV/Å. The charges from −2 to +2 were tried. The screened hybrid is a single point on HSE06's structure. It is r²SCAN with a share of exact exchange that follows the sheet's calculated screening, from 7% at short range to 100% at long range. Spin–orbit coupling is only in the values that name it, which are single points with any moment along the normal. Each listed charge's lowest state in the main cell was tested by our DFT code's search for lower electronic states. A charged cell is corrected to a lone defect by our own form of the dielectric-slab correction (after Komsa and others, Phys. Rev. X 4, 031044), with r²SCAN+rVV10's static polarisabilities and the far atoms' potentials.", "lab_check_and_known_error": "This kind missed its lab check for levels, sites and ionisation energies, and passed it for the type of doping. The levels were measured by tunnelling in Mo and W dichalcogenides on substrates, while these sheets are free, and are themselves uncertain by 0.1 to 0.35 eV. With spin–orbit shifts added, HSE06's one-electron levels missed 21 measured depths by 0.30 eV on average (14% of the gap, against a mark of 10%), mostly by being shallower, and ordered 87% of clearly different pairs rightly. Its charge transition levels missed 12 by 0.29 eV (15%), the screened hybrid's by 0.27 (14%), and both ordered only 55% rightly. HSE06 had the measured type of doping in 24 of 26 cases, and the site, shape or spin in 10 of 14, some of them measured on thicker crystals, and two hosts' ionisation energies missed by 3% on average. Before doubtful measurements were set aside those were 25 of 29, 10 of 15 and, for three hosts, 6%. No formation energy was checked against a measurement. In r²SCAN+rVV10, and mostly in Mo and W dichalcogenides, a cell about twice as large moved formation energies and levels by 0.02 eV on average (under 1% of the mean energy or gap), though a shallow carrier's can move by 0.2. In that functional VASP repeated 49 formation energies to 0.02 eV on average (0.7% of their mean size), and 99 levels to under 0.01 eV (0.3% of the gap). In 59 cases from across this kind, a search with three times the starts found an HSE06 state that was over 0.1 eV lower (4% of a typical gap) at 10 of 195 charges, by up to 0.85 eV, though at none in a Mo or W dichalcogenide.", "definitions": "A defect counts as named while its guests stay near their sites and no other atom leaves its own by most of a bond. Other defects of the same atoms, such as swaps, weren't searched in full. Charge transition levels are thermodynamic, between the lowest shapes and spins found at each charge, and include the weakly screened energy of charging a sheet in vacuum. Of the band gaps, only the screened hybrid's and G₀W₀'s have that energy too, so a level just beyond another method's edge (a negative depth) can be inside a free sheet's gap. The screened hybrid's depths can be a few tenths of an eV too large, as its gap is mostly wider than G₀W₀'s and lacks spin–orbit coupling. A substrate or a dielectric would narrow the gap, and make donors and acceptors shallower. A carrier spreads over the cell if its mean weight on the outer half of the atoms is over 60% of that on all. A charge that is only such a carrier isn't counted, and a method that doesn't hold a charge has no value for its levels. A defect that is positive at mid-gap acts as a donor, and one that is negative as an acceptor, while a neutral one may still be a deep trap. There two charges are given where a level lies within 0.1 eV, and a neutral defect's spread carrier counts as given up. The screening length is 2π times the in-plane polarisability. One-electron levels are Kohn–Sham eigenvalues above that method's valence band, aligned by the far atoms with no charge correction. They're among the ten bands on either side of the last filled one, less those that spread over the cell. Without spin or spin–orbit coupling each holds two electrons. HSE06's solid reservoirs have r²SCAN+rVV10's cells, which are scaled to its own minimum unless they hold layers, chains or molecules. In a limit that is rich in one of the host's elements, the monolayer sets the other's, and no further compound is considered. A method in which the monolayer is unstable against its elements has no such limits. Heights count from the bent sheet, and nearest atoms are in Å from the defect's middle, with z along the normal. Moments are Hirshfeld's. A small v is a vacancy.", "notes": ["At the charge +2, r²SCAN+rVV10 didn't hold a further hole at the defect.", "At the charge +1, r²SCAN+rVV10 didn't hold a further hole at the defect.", "At the charge -1, HSE06 didn't hold a further electron at the defect.", "At the charge -2, r²SCAN+rVV10 didn't hold a further electron at the defect."], "host_values": {"lattice_constants_Å": {"HSE06": [3.221], "r²SCAN+rVV10": [3.233], "rev-vdW-DF2": [3.238]}, "bonds_in_HSE06_Å": {"W–Se": [2.51]}, "band_gap_eV": {"HSE06": 2.15, "screened hybrid": 2.67, "r²SCAN+rVV10": 1.77, "rev-vdW-DF2": 1.55, "r²SCAN+rVV10 with spin–orbit coupling": 1.42}, "valence_band_from_the_vacuum_eV": {"HSE06": -5.4, "screened hybrid": -5.7, "r²SCAN+rVV10": -5.26, "rev-vdW-DF2": -5.24, "r²SCAN+rVV10 with spin–orbit coupling": -5.03}, "static_screening_length_in_r²SCAN+rVV10_Å": 43.5, "formation_energy_eV_per_formula_unit": {"HSE06": -1.9, "r²SCAN+rVV10": -1.58, "rev-vdW-DF2": -1.44}}, "formation_energy_when_neutral_eV": {"from solid Te (P3_121) and solid Se (P3_121)": {"HSE06": 0.97, "r²SCAN+rVV10": 1.0, "rev-vdW-DF2": 0.94}, "on the two limits": "They are lower bounds, since a guest's own compounds with the host's elements may form first, which can raise them by several eV.", "W-rich, with Te from solid Te (P3_121)": {"HSE06": 0.01, "r²SCAN+rVV10": 0.21, "rev-vdW-DF2": 0.21}, "Se-rich, with Te from solid Te (P3_121)": {"HSE06": 0.97, "r²SCAN+rVV10": 1.0, "rev-vdW-DF2": 0.94}}, "charge_with_the_Fermi_level_at_mid_gap": {"HSE06": "0", "screened hybrid": "0", "r²SCAN+rVV10": "0", "rev-vdW-DF2": "0"}, "charges_stable_within_the_gap": {"HSE06": [0], "screened hybrid": [0]}, "charge_transition_levels": [], "agreement_of_the_methods": "HSE06, r²SCAN+rVV10 and rev-vdW-DF2 agree on the sign of the formation energy from the elements, and span 0.06 eV, or 6% of the largest. HSE06, screened hybrid, r²SCAN+rVV10 and rev-vdW-DF2 agree on its charge at mid-gap.", "states": [{"charge": 0, "method": "HSE06", "net_spin_μB": 0, "structure": "One Te lies 0.26 Å outwards from a site of Se, with 3 W at 2.69 Å.", "Bader_charges_e": ["Te -0.23"], "one_electron_levels_in_the_gap_eV": {"HSE06": [], "r²SCAN+rVV10 with spin–orbit coupling": []}, "nearest_atoms": ["Te 0.00 0.00 1.99", "W 0.00 -1.88 0.06", "W -1.63 0.94 0.06", "W 1.63 0.94 0.06", "Se 1.63 -2.82 1.72", "Se 3.26 0.00 1.72", "Se -3.26 0.00 1.72", "Se -1.63 -2.82 1.72", "Se -1.63 2.82 1.72", "Se 1.63 2.82 1.72", "Se 0.00 0.00 -1.59"]}], "run_times": ["r²SCAN+rVV10 single point in our DFT code (48 atoms): 22 s on 4 vCPUs (AMD EPYC).", "r²SCAN+rVV10 rough relaxations of the search, up to eight in turn, in our DFT code, 14 runs (48 atoms): 40 to 1,358 s each on 4 vCPUs (AMD EPYC 9755).", "relaxations with a learned potential, and not DFT (48 atoms): 5 s on one shared H100.", "r²SCAN+rVV10 single point in our DFT code, 3 runs (108 atoms): 87 to 133 s each on 16 vCPUs (AMD EPYC 9755, Intel Xeon, Intel Xeon 6975P-C).", "r²SCAN+rVV10 relaxation in our DFT code, 7 runs (108 atoms): 91 to 299 s each on 16 vCPUs (AMD EPYC 9755).", "HSE06 single point in our DFT code (108 atoms): 206 s on 16 vCPUs (Intel Xeon).", "HSE06 relaxation in our DFT code, 2 runs (108 atoms): 12 to 23 s each on one H100.", "HSE06 search for a lower electronic state in our DFT code (108 atoms): 49 s on one H100.", "r²SCAN+rVV10 search for a lower electronic state in our DFT code (108 atoms): 554 s on 16 vCPUs (AMD EPYC 9755).", "screened hybrid single point in our DFT code (108 atoms): 26 s on one H100.", "screened hybrid single point with a search for a lower electronic state in our DFT code (108 atoms): 48 s on one H100.", "rev-vdW-DF2 single point in our DFT code (108 atoms): 39 s on 16 vCPUs (Intel Xeon).", "rev-vdW-DF2 relaxation with a search for a lower electronic state in our DFT code (108 atoms): 73 s on 16 vCPUs (Intel Xeon 6975P-C).", "r²SCAN+rVV10 spin–orbit single point in our DFT code (108 atoms): 21 s on one H100.", "r²SCAN+rVV10 spin–orbit single point with a search for a lower electronic state in our DFT code (108 atoms): 21 s on one H100."]}